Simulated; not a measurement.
{"formula": "Ba3CaS4", "space_group": "Cmmm", "property": "band gap under pressure", "method": {"name": "r²SCAN+rVV10, from cells of slightly less and more volume with the shape and atoms relaxed, at 0 K", "program": "dft", "known_error": "In our tests of r²SCAN on nine mostly stiff crystals without moments, the gap's dE/d ln V was on average 1.0 eV from the measured one and its dE/dP 7 meV per GPa, though a soft crystal's error per GPa can be many times that."}, "notes": ["The remaining notes are on the crystal's structure and ground state.", "The gap in r²SCAN+rVV10 is typically 20 to 30% too narrow, by our tests."], "caution": "Some of these results are doubtful; see the notes after them.", "values": {"gap_slope_with_pressure_meV_per_GPa": -42.8, "gap_slope_with_log_volume_eV": 2.11, "least_direct_gap_slope_with_log_volume_eV": null, "hydrostatic_bulk_modulus_GPa": 49.4}, "structure": {"cell": {"a": 8.818, "b": 12.45, "c": 4.403}, "sites": [["Ba", "2a", 0, 0, 0], ["Ba", "4f", 0.25, 0.25, 0.5], ["Ca", "2b", 0.5, 0, 0], ["S", "4h", 0.2669, 0, 0.5], ["S", "4i", 0, 0.2598, 0]], "relaxed_in": "r²SCAN+rVV10", "starting_structure": "a calculated one from the Alexandria database"}, "ground_state": {"method": "r²SCAN+rVV10", "program": "dft", "energy_above_hull_meV_per_atom": 56, "band_gap_eV": 2.41, "magnetic_order": "none"}, "notes_on_the_results": {"notes": ["With 2% less and more volume (steps of 0.02 in ln V), and the shape and atoms relaxed, the pressure changes by +1.03 and −0.94 GPa, which is a bulk modulus of 49.4 GPa. Each 1% of volume changes a by 0.32%, b by 0.34% and c by 0.34%.", "The r²SCAN+rVV10 gap changes by −44 meV when squeezed and by +41 meV when stretched, so dE/d ln V is 2.11 eV and dE/dP is −42.8 meV per GPa.", "The least direct gap changes by −55 meV when squeezed and by +40 meV when stretched. Those make no single slope. The squeezed side alone gives a dE/d ln V of 2.74 eV and the stretched side 1.98, and neither counts as a result."]}, "run_times": {"this_property": ["r²SCAN+rVV10 relaxation in a fixed cell, 6 runs (8 atoms, 144 k-points): from 5 s to 11 s (both of those: 3 steps) on 16 vCPUs, summing to 42 s.", "r²SCAN+rVV10 single point with band energies, 3 runs (8 atoms, bands at 31 k-points): from 13 s to 14 s (both of those: 45 k-points) on 4 vCPUs (Intel Xeon), summing to 41 s.", "Together these used 14 vCPU-minutes."]}}